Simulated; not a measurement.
{"formula": "Fe2SiP", "space_group": "Pmc2_1", "property": "Bader charges", "method": {"name": "r²SCAN, with Bader's analysis of the density", "program": "our DFT code", "known_error": "In our tests on over 100 crystals, our DFT code's and VASP's mean charges of an element differed by 0.01 e in the median, and by about 0.3 e at most, in perchlorates, where our DFT code's match a calculation with all the electrons."}, "notes": ["Sites are numbered by element in the order of the structure's list, and are given only where an element's atoms differ by 0.05 e or more.", "A Bader charge is not an oxidation state: in a salt it's usually smaller, and in an alloy it also counts how the atoms share the space.", "Our own script averages the atoms' charges, and gives any maximum of the density on a bond between two like atoms of a non-metal or metalloid to those atoms.", "Electrons between the atoms, as in an electride, count as an atom's unless the density has a maximum there.", "The remaining notes are on the crystal's structure and ground state.", "r²SCAN puts the magnetic metals Cr, Fe and Co too low in energy beside many of their compounds, so one that has been made can seem unstable, most of all where that element is among its competing phases.", "r²SCAN can give a metal moments that are too large, or that the real one lacks, and can choose the wrong order."], "structure": {"cell": {"a": 3.092, "b": 5.769, "c": 5.225}, "sites": [["Fe", "2a", 0, 0.053, 0], ["Fe", "2b", 0.5, 0.4363, 0.01], ["Si", "2a", 0, 0.3225, 0.3242], ["P", "2b", 0.5, 0.1849, 0.6882]], "relaxed_in": "r²SCAN", "starting_structure": "a calculated one from the Materials Project"}, "values": {"mean_charges_e": {"Fe": 0.11, "Si": 0.37, "P": -0.59}, "charges_of_unlike_sites_e": {"Fe1": 0.25, "Fe2": -0.03}, "mean_basin_volumes_Å3": {"Fe": 10.5, "Si": 11.5, "P": 14.1}}, "ground_state": {"method": "r²SCAN", "program": "our DFT code", "energy_above_hull_meV_per_atom": 55, "magnetic_order": "antiferromagnetic"}, "run_times": {"this_property": ["Our DFT code, r²SCAN single point with Bader charges (16 atoms, 462 k-points, spin-polarised): 96 s on 16 vCPUs (AMD EPYC)."]}}